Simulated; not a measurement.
{"series": "Ions by the loss of OH from Hf(NMe2)ₙ(OH), in the gas", "what_changes": "the number of NMe2 ligands, n", "about": "These values are gathered from the members' own records, and the series may have further members that aren't given here. A pair of members is compared in the methods that have both. The methods disagree on it if two put it in opposite orders, each by more than any stated margin, and it's otherwise too close to tell if one is within that margin. Signs are counted likewise. A percentage is null where the mean size is within the margin. Agreement between methods doesn't show that they're right.", "quantities": [{"quantity": "the threshold at 0 K of dissociative attachment, with the electron on what is lost, in eV", "methods_and_checks": ["A threshold is the least energy that an electron has to bring for the parts at rest, with no barrier or resonance calculated, and a negative one means that the step gives out energy. Single points in PySCF, in a triple-zeta basis with diffuse functions (quadruple zeta for CCSD(T)), on ωB97X-D3(BJ) structures, with a shared spin–orbit shift and, unless the value is vertical, zero-point energy. A member may never have been made. Each ion has the lowest form that any start reached. Other isomers weren't searched for, and may lie lower. Thresholds of attachment aren't checked against measurements."], "members": [{"member": "e⁻ + Hf(OH) → Hf + OH⁻", "note": "One determinant may give only part of the spin–orbit lowering of the free Hf, so thresholds that produce it may be too high.", "ωB97M-V": 3.93, "PBE0-D3(BJ)": 3.98, "r²SCAN-D4": 4.01, "B2GP-PLYP-D3(BJ)": 3.94, "CCSD(T)": 3.96}, {"member": "e⁻ + Hf(NMe2)(OH) → Hf(NMe2) + OH⁻", "ωB97M-V": 3.91, "PBE0-D3(BJ)": 3.9, "r²SCAN-D4": 3.8, "B2GP-PLYP-D3(BJ)": 3.95, "CCSD(T)": 3.92}, {"member": "e⁻ + Hf(NMe2)2(OH) → Hf(NMe2)2 + OH⁻", "ωB97M-V": 3.65, "PBE0-D3(BJ)": 3.86, "r²SCAN-D4": 4.11, "B2GP-PLYP-D3(BJ)": 3.7}, {"member": "e⁻ + Hf(NMe2)3(OH) → Hf(NMe2)3 + OH⁻", "ωB97M-V": 4.14, "PBE0-D3(BJ)": 4.02, "r²SCAN-D4": 4.02, "B2GP-PLYP-D3(BJ)": 4.08}], "agreement": {"margin": 0.05, "all methods": {"on_each_member's_sign": {"agree": 4, "disagree": 0}, "on_each_pair's_order": {"agree": 1, "disagree": 3, "too_close_to_tell": 2}}, "PBE0-D3(BJ) against ωB97M-V": {"on_each_member's_sign": {"agree": 4, "disagree": 0}, "on_each_pair's_order": {"agree": 3, "disagree": 0, "too_close_to_tell": 3}, "mean_difference": 0.0325, "mean_absolute_difference_as_percent_of_the_mean_size": 2.5, "mean_absolute_difference_in_changes_between_members_as_percent_of_their_mean_size": 70.5}, "r²SCAN-D4 against ωB97M-V": {"on_each_member's_sign": {"agree": 4, "disagree": 0}, "on_each_pair's_order": {"agree": 1, "disagree": 3, "too_close_to_tell": 2}, "mean_difference": 0.0775, "mean_absolute_difference_as_percent_of_the_mean_size": 4.9, "mean_absolute_difference_in_changes_between_members_as_percent_of_their_mean_size": 129.5}, "B2GP-PLYP-D3(BJ) against ωB97M-V": {"on_each_member's_sign": {"agree": 4, "disagree": 0}, "on_each_pair's_order": {"agree": 5, "disagree": 0, "too_close_to_tell": 1}, "mean_difference": 0.01, "mean_absolute_difference_as_percent_of_the_mean_size": 1.0, "mean_absolute_difference_in_changes_between_members_as_percent_of_their_mean_size": 24.2}, "CCSD(T) against ωB97M-V": {"on_each_member's_sign": {"agree": 2, "disagree": 0}, "on_each_pair's_order": {"agree": 0, "disagree": 0, "too_close_to_tell": 1}, "mean_difference": 0.02, "mean_absolute_difference_as_percent_of_the_mean_size": 0.5, "mean_absolute_difference_in_changes_between_members_as_percent_of_their_mean_size": null}}}, {"quantity": "the threshold at 0 K of dissociative ionisation, in eV", "methods_and_checks": ["A threshold is the least energy that an electron has to bring for the parts at rest, with no barrier or resonance calculated, and a negative one means that the step gives out energy. Single points in PySCF, in a triple-zeta basis with diffuse functions (quadruple zeta for CCSD(T)), on ωB97X-D3(BJ) structures, with a shared spin–orbit shift and, unless the value is vertical, zero-point energy. A member may never have been made. Each ion has the lowest form that any start reached. Other isomers weren't searched for, and may lie lower. The check that follows covers only the members that are marked as within it. On 16 measured thresholds of dissociative ionisation (of halomethanes, three hydrides and three carbonyls), ωB97M-V is off by a mean of 0.25 eV (2.1%), which passes the limit of 3% that was set beforehand, as do its trends."], "members": [{"member": "e⁻ + Hf(OH) → Hf⁺ + OH + 2 e⁻", "note": "In ωB97M-V, Hf⁺ is a mixture of spins (⟨S²⟩ is 0.91, against 0.75 for a pure doublet), and no energy is corrected for that. One determinant may give only part of the spin–orbit lowering of the free Hf⁺, so thresholds that produce it may be too high.", "ωB97M-V": 12.1, "PBE0-D3(BJ)": 12.13, "r²SCAN-D4": 12.17, "B2GP-PLYP-D3(BJ)": 12.17, "CCSD(T)": 12.17}, {"member": "e⁻ + Hf(NMe2)(OH) → Hf(NMe2)⁺ + OH + 2 e⁻", "note": "In the reference determinant of CCSD(T), Hf(NMe2)⁺ is a mixture of spins (⟨S²⟩ is 0.42, against 0.00 for a pure singlet), which makes CCSD(T) less sure.", "ωB97M-V": 11.51, "PBE0-D3(BJ)": 11.38, "r²SCAN-D4": 11.29, "B2GP-PLYP-D3(BJ)": 11.49, "CCSD(T)": 11.63}, {"member": "e⁻ + Hf(NMe2)2(OH) → Hf(NMe2)2⁺ + OH + 2 e⁻", "ωB97M-V": 11.23, "PBE0-D3(BJ)": 11.05, "r²SCAN-D4": 11.16, "B2GP-PLYP-D3(BJ)": 11.16}, {"member": "e⁻ + Hf(NMe2)3(OH) → Hf(NMe2)3⁺ + OH + 2 e⁻", "ωB97M-V": 11.07, "PBE0-D3(BJ)": 10.84, "r²SCAN-D4": 10.88, "B2GP-PLYP-D3(BJ)": 10.99}], "agreement": {"margin": 0.05, "all methods": {"on_each_member's_sign": {"agree": 4, "disagree": 0}, "on_each_pair's_order": {"agree": 6, "disagree": 0}}, "PBE0-D3(BJ) against ωB97M-V": {"on_each_member's_sign": {"agree": 4, "disagree": 0}, "on_each_pair's_order": {"agree": 6, "disagree": 0}, "mean_difference": -0.127, "mean_absolute_difference_as_percent_of_the_mean_size": 1.2, "mean_absolute_difference_in_changes_between_members_as_percent_of_their_mean_size": 24.6}, "r²SCAN-D4 against ωB97M-V": {"on_each_member's_sign": {"agree": 4, "disagree": 0}, "on_each_pair's_order": {"agree": 6, "disagree": 0}, "mean_difference": -0.103, "mean_absolute_difference_as_percent_of_the_mean_size": 1.2, "mean_absolute_difference_in_changes_between_members_as_percent_of_their_mean_size": 29.4}, "B2GP-PLYP-D3(BJ) against ωB97M-V": {"on_each_member's_sign": {"agree": 4, "disagree": 0}, "on_each_pair's_order": {"agree": 6, "disagree": 0}, "mean_difference": -0.025, "mean_absolute_difference_as_percent_of_the_mean_size": 0.5, "mean_absolute_difference_in_changes_between_members_as_percent_of_their_mean_size": 14.8}, "CCSD(T) against ωB97M-V": {"on_each_member's_sign": {"agree": 2, "disagree": 0}, "on_each_pair's_order": {"agree": 1, "disagree": 0}, "mean_difference": 0.095, "mean_absolute_difference_as_percent_of_the_mean_size": 0.8, "mean_absolute_difference_in_changes_between_members_as_percent_of_their_mean_size": 8.5}}}, {"quantity": "the threshold at 0 K of dissociative attachment, with the electron on what remains, in eV", "methods_and_checks": ["A threshold is the least energy that an electron has to bring for the parts at rest, with no barrier or resonance calculated, and a negative one means that the step gives out energy. Single points in PySCF, in a triple-zeta basis with diffuse functions (quadruple zeta for CCSD(T)), on ωB97X-D3(BJ) structures, with a shared spin–orbit shift and, unless the value is vertical, zero-point energy. A member may never have been made. Each ion has the lowest form that any start reached. Other isomers weren't searched for, and may lie lower. Thresholds of attachment aren't checked against measurements."], "members": [{"member": "e⁻ + Hf(NMe2)2(OH) → Hf(NMe2)2⁻ + OH", "ωB97M-V": 5.45, "PBE0-D3(BJ)": 5.35, "r²SCAN-D4": 5.47, "B2GP-PLYP-D3(BJ)": 5.5}, {"member": "e⁻ + Hf(NMe2)3(OH) → Hf(NMe2)3⁻ + OH", "ωB97M-V": 5.73, "PBE0-D3(BJ)": 5.5, "r²SCAN-D4": 5.55, "B2GP-PLYP-D3(BJ)": 5.61}], "agreement": {"margin": 0.05, "all methods": {"on_each_member's_sign": {"agree": 2, "disagree": 0}, "on_each_pair's_order": {"agree": 1, "disagree": 0}}, "PBE0-D3(BJ) against ωB97M-V": {"on_each_member's_sign": {"agree": 2, "disagree": 0}, "on_each_pair's_order": {"agree": 1, "disagree": 0}, "mean_difference": -0.165, "mean_absolute_difference_as_percent_of_the_mean_size": 3.0, "mean_absolute_difference_in_changes_between_members_as_percent_of_their_mean_size": 46.4}, "r²SCAN-D4 against ωB97M-V": {"on_each_member's_sign": {"agree": 2, "disagree": 0}, "on_each_pair's_order": {"agree": 1, "disagree": 0}, "mean_difference": -0.08, "mean_absolute_difference_as_percent_of_the_mean_size": 1.8, "mean_absolute_difference_in_changes_between_members_as_percent_of_their_mean_size": 71.4}, "B2GP-PLYP-D3(BJ) against ωB97M-V": {"on_each_member's_sign": {"agree": 2, "disagree": 0}, "on_each_pair's_order": {"agree": 1, "disagree": 0}, "mean_difference": -0.035, "mean_absolute_difference_as_percent_of_the_mean_size": 1.5, "mean_absolute_difference_in_changes_between_members_as_percent_of_their_mean_size": 60.7}}}]}